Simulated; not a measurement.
{"material": "amorphous Si₀.₅Ti₀.₅O₁.₂₂N₀.₅₂ on 4H-SiC", "family": "amorphous insulators on GaN and silicon carbide", "design": {"channel": "4H-SiC", "host": "Si", "guest": "Ti", "share": 0.5, "nitrogen": 0.3}, "what": "one periodic stack of amorphous Si₀.₅Ti₀.₅O₁.₂₂N₀.₅₂ and 4H-SiC(0001), with two interfaces", "formula": "Ti20C120H24N24O56Si140", "method": "Quenched from the melt with the learned potential PET-MAD, and partly relaxed in r²SCAN with the channel's inner planes held. The barriers use this stack's line-up, HSE06 edges for the channel, and dielectric-dependent PBE0 edges for the vibrating glass. The channel is two mirrored halves, whose backs are capped with hydrogen and face each other across a gap.", "check_against_measurements": {"summary": "Barriers for holes were compared with 18 photoemission values from three groups, mostly of simple oxides on GaN. A change of insulator within one group's values was 0.63 eV off, against 1.03 eV for predicting no change, but among the metal oxides alone it was hardly better than predicting no change. Barriers for electrons failed the same check (1.6 eV off, no better than no change), and oxynitrides, the interface's own dipole and the other properties are unchecked.", "properties": {"barrier for holes": {"bar": "missed, with an error in a change of 0.63 eV, where 0.5 was allowed and predicting no change gives 1.03", "least_change_taken_as_resolved": "0.65 eV"}}, "failed": {"barrier for electrons": "an error in a change of 1.63 eV, against a bar of 0.50 and 1.60 for predicting no change"}}, "known_limit": "Against 12 measured cases on GaN and SiC, ten of this method's conduction edges were within about 0.8 eV, as often high as low. MgO's was about 3 eV too low, and that of an oxide of Al and Ti 1.5 eV too high. So a change in the barrier for electrons between insulators was no better than predicting none.", "caveats": ["By our own rule, a cell is partly crystallised if its cations' strongest Bragg peak is over half a perfect crystal's. Glassy ones have 0.15 to 0.4 of it, and some lie between.", "The hybrid's gaps of these glasses can miss those of real films by about 2 eV either way. Silica's is 9.9 eV against a measured 8.9 (Afanas'ev and Stesmans, 2000), and MgO's barriers on GaN are 2.3 eV for holes and 0.1 for electrons, against a measured 1.2 and 2.8 (Supardan and colleagues, 2019)."], "against_photoemission": "This very pair wasn't compared. In the check's SiO₂ on 4H-SiC, the insulator's conduction edge over the channel's valence edge is 0.13 eV above one group's measured value, and the barrier for holes is 0.88 eV above one group's measured value. Nitrogen moves the valence edge, and this design may miss by another amount.", "quench_ps": 13.8, "partly_crystallised": false, "strongest_bragg_peak_of_the_cations": 0.245, "barriers_ev": {"electrons": 0.774, "holes": 0.664}, "r2scan_gap_at_one_k_point_ev": 1.005, "largest_force_left_ev_angstrom": 0.055, "structure_from_learned_potential": {"lattice_angstrom": [[9.228, 5.328, 0.0], [-9.228, 5.328, 0.0], [0.0, 0.0, 45.323]], "sites_fractional": [["Si", 0.0008, 0.504, 0.6037], ["Si", 0.1695, 0.8439, 0.6059], ["Si", 0.0053, 0.0088, 0.6], ["Si", 0.1733, 0.3424, 0.6047], ["Si", 0.3368, 0.67, 0.6057], ["Si", 0.3381, 0.171, 0.6029], ["Si", 0.5032, 0.5021, 0.6034], ["Si", 0.6722, 0.8484, 0.6068], ["Si", 0.5036, 0.0061, 0.6053], ["Si", 0.6708, 0.3386, 0.6022], ["Si", 0.8412, 0.6789, 0.6045], ["Si", 0.838, 0.1733, 0.6014], ["C", 0.1697, 0.6731, 0.5927], ["C", 0.3375, 0.0033, 0.5907], ["C", 0.1738, 0.1769, 0.59], ["C", 0.3379, 0.506, 0.5905], ["C", 0.5023, 0.838, 0.5921], ["C", 0.5039, 0.3372, 0.589], ["C", 0.6703, 0.6763, 0.5931], ["C", 0.8349, 0.0056, 0.5893], ["C", 0.6692, 0.1703, 0.5899], ["C", 0.8367, 0.5081, 0.5907], ["C", 0.0054, 0.8396, 0.5888], ["C", 0.0049, 0.339, 0.59], ["Si", 0.1673, 0.6682, 0.5498], ["Si", 0.3339, 0.9999, 0.5491], ["Si", 0.1685, 0.1691, 0.5485], ["Si", 0.3339, 0.5009, 0.549], ["Si", 0.5003, 0.8338, 0.5497], ["Si", 0.5003, 0.3337, 0.5482], ["Si", 0.6673, 0.6691, 0.5498], ["Si", 0.8325, 0.0, 0.5482], ["Si", 0.6663, 0.1667, 0.5485], ["Si", 0.834, 0.5019, 0.5489], ["Si", 0.0012, 0.8336, 0.5483], ["Si", 0.0011, 0.3342, 0.5485], ["C", 0.1667, 0.5, 0.5353], ["C", 0.3333, 0.8333, 0.5353], ["C", 0.1667, 1.0, 0.5353], ["C", 0.3333, 0.3333, 0.5353], ["C", 0.5, 0.6667, 0.5353], ["C", 0.5, 0.1667, 0.5353], ["C", 0.6667, 0.5, 0.5353], ["C", 0.8333, 0.8333, 0.5353], ["C", 0.6667, 1.0, 0.5353], ["C", 0.8333, 0.3333, 0.5353], ["C", 0.0, 0.6667, 0.5353], ["C", 0.0, 0.1667, 0.5353], ["Si", 0.1667, 0.5, 0.4935], ["Si", 0.3333, 0.8333, 0.4935], ["Si", 0.1667, 1.0, 0.4935], ["Si", 0.3333, 0.3333, 0.4935], ["Si", 0.5, 0.6667, 0.4935], ["Si", 0.5, 0.1667, 0.4935], ["Si", 0.6667, 0.5, 0.4935], ["Si", 0.8333, 0.8333, 0.4935], ["Si", 0.6667, 1.0, 0.4935], ["Si", 0.8333, 0.3333, 0.4935], ["Si", 0.0, 0.6667, 0.4935], ["Si", 0.0, 0.1667, 0.4935], ["C", 0.1667, 0.6667, 0.4796], ["C", 0.3333, 0.0, 0.4796], ["C", 0.1667, 0.1667, 0.4796], ["C", 0.3333, 0.5, 0.4796], ["C", 0.5, 0.8333, 0.4796], ["C", 0.5, 0.3333, 0.4796], ["C", 0.6667, 0.6667, 0.4796], ["C", 0.8333, 0.0, 0.4796], ["C", 0.6667, 0.1667, 0.4796], ["C", 0.8333, 0.5, 0.4796], ["C", 0.0, 0.8333, 0.4796], ["C", 0.0, 0.3333, 0.4796], ["Si", 0.1667, 0.6667, 0.438], ["Si", 0.3333, 0.0, 0.438], ["Si", 0.1667, 0.1667, 0.438], ["Si", 0.3333, 0.5, 0.438], ["Si", 0.5, 0.8333, 0.438], ["Si", 0.5, 0.3333, 0.438], ["Si", 0.6667, 0.6667, 0.438], ["Si", 0.8333, 0.0, 0.438], ["Si", 0.6667, 0.1667, 0.438], ["Si", 0.8333, 0.5, 0.438], ["Si", 0.0, 0.8333, 0.438], ["Si", 0.0, 0.3333, 0.438], ["C", 1.0, 0.5, 0.4242], ["C", 0.1667, 0.8333, 0.4242], ["C", 0.0, 0.0, 0.4242], ["C", 0.1667, 0.3333, 0.4242], ["C", 0.3333, 0.6667, 0.4242], ["C", 0.3333, 0.1667, 0.4242], ["C", 0.5, 0.5, 0.4242], ["C", 0.6667, 0.8333, 0.4242], ["C", 0.5, 1.0, 0.4242], ["C", 0.6667, 0.3333, 0.4242], ["C", 0.8333, 0.6667, 0.4242], ["C", 0.8333, 0.1667, 0.4242], ["Si", 1.0, 0.5, 0.3824], ["Si", 0.1667, 0.8333, 0.3824], ["Si", 0.0, 0.0, 0.3824], ["Si", 0.1667, 0.3333, 0.3824], ["Si", 0.3333, 0.6667, 0.3824], ["Si", 0.3333, 0.1667, 0.3824], ["Si", 0.5, 0.5, 0.3824], ["Si", 0.6667, 0.8333, 0.3824], ["Si", 0.5, 1.0, 0.3824], ["Si", 0.6667, 0.3333, 0.3824], ["Si", 0.8333, 0.6667, 0.3824], ["Si", 0.8333, 0.1667, 0.3824], ["C", 0.1667, 0.6667, 0.3685], ["C", 0.3333, 0.0, 0.3685], ["C", 0.1667, 0.1667, 0.3685], ["C", 0.3333, 0.5, 0.3685], ["C", 0.5, 0.8333, 0.3685], ["C", 0.5, 0.3333, 0.3685], ["C", 0.6667, 0.6667, 0.3685], ["C", 0.8333, 0.0, 0.3685], ["C", 0.6667, 0.1667, 0.3685], ["C", 0.8333, 0.5, 0.3685], ["C", 0.0, 0.8333, 0.3685], ["C", 0.0, 0.3333, 0.3685], ["H", 0.1667, 0.6667, 0.3449], ["H", 0.3333, 0.0, 0.3449], ["H", 0.1667, 0.1667, 0.3449], ["H", 0.3333, 0.5, 0.3449], ["H", 0.5, 0.8333, 0.3449], ["H", 0.5, 0.3333, 0.3449], ["H", 0.6667, 0.6667, 0.3449], ["H", 0.8333, 0.0, 0.3449], ["H", 0.6667, 0.1667, 0.3449], ["H", 0.8333, 0.5, 0.3449], ["H", 0.0, 0.8333, 0.3449], ["H", 0.0, 0.3333, 0.3449], ["Si", 0.997, 0.4982, 0.9991], ["Si", 0.1595, 0.8318, 0.9992], ["Si", 0.9965, 0.0007, 0.0029], ["Si", 0.1618, 0.3333, 0.0007], ["Si", 0.3353, 0.6687, 0.9999], ["Si", 0.3248, 0.169, 0.9998], ["Si", 0.4982, 0.5018, 1.0], ["Si", 0.6651, 0.8364, 0.0002], ["Si", 0.4979, 0.0035, 0.9992], ["Si", 0.6561, 0.3297, 0.996], ["Si", 0.8297, 0.6686, 0.0011], ["Si", 0.8316, 0.1667, 0.0001], ["C", 0.1649, 0.6673, 0.0123], ["C", 0.3285, 0.0006, 0.012], ["C", 0.1627, 0.1683, 0.0156], ["C", 0.3309, 0.5003, 0.0138], ["C", 0.4985, 0.8377, 0.0138], ["C", 0.4953, 0.3326, 0.013], ["C", 0.6648, 0.6688, 0.0142], ["C", 0.8301, 0.0011, 0.0147], ["C", 0.6644, 0.1696, 0.0127], ["C", 0.8271, 0.4979, 0.0114], ["C", 0.9961, 0.8318, 0.015], ["C", 0.9963, 0.334, 0.0142], ["Si", 0.1665, 0.6668, 0.055], ["Si", 0.3325, 1.0, 0.055], ["Si", 0.1665, 0.1674, 0.0563], ["Si", 0.333, 0.4999, 0.0555], ["Si", 0.4999, 0.8345, 0.0555], ["Si", 0.4994, 0.3331, 0.0551], ["Si", 0.6665, 0.6671, 0.0558], ["Si", 0.8325, 0.0003, 0.056], ["Si", 0.6663, 0.1676, 0.055], ["Si", 0.8316, 0.4988, 0.0547], ["Si", 0.9993, 0.8327, 0.0562], ["Si", 0.9993, 0.3334, 0.0557], ["C", 0.1667, 0.5, 0.0693], ["C", 0.3333, 0.8333, 0.0693], ["C", 0.1667, 1.0, 0.0693], ["C", 0.3333, 0.3333, 0.0693], ["C", 0.5, 0.6667, 0.0693], ["C", 0.5, 0.1667, 0.0693], ["C", 0.6667, 0.5, 0.0693], ["C", 0.8333, 0.8333, 0.0693], ["C", 0.6667, 1.0, 0.0693], ["C", 0.8333, 0.3333, 0.0693], ["C", 0.0, 0.6667, 0.0693], ["C", 0.0, 0.1667, 0.0693], ["Si", 0.1667, 0.5, 0.1111], ["Si", 0.3333, 0.8333, 0.1111], ["Si", 0.1667, 1.0, 0.1111], ["Si", 0.3333, 0.3333, 0.1111], ["Si", 0.5, 0.6667, 0.1111], ["Si", 0.5, 0.1667, 0.1111], ["Si", 0.6667, 0.5, 0.1111], ["Si", 0.8333, 0.8333, 0.1111], ["Si", 0.6667, 1.0, 0.1111], ["Si", 0.8333, 0.3333, 0.1111], ["Si", 0.0, 0.6667, 0.1111], ["Si", 0.0, 0.1667, 0.1111], ["C", 0.1667, 0.6667, 0.125], ["C", 0.3333, 0.0, 0.125], ["C", 0.1667, 0.1667, 0.125], ["C", 0.3333, 0.5, 0.125], ["C", 0.5, 0.8333, 0.125], ["C", 0.5, 0.3333, 0.125], ["C", 0.6667, 0.6667, 0.125], ["C", 0.8333, 0.0, 0.125], ["C", 0.6667, 0.1667, 0.125], ["C", 0.8333, 0.5, 0.125], ["C", 0.0, 0.8333, 0.125], ["C", 0.0, 0.3333, 0.125], ["Si", 0.1667, 0.6667, 0.1667], ["Si", 0.3333, 0.0, 0.1667], ["Si", 0.1667, 0.1667, 0.1667], ["Si", 0.3333, 0.5, 0.1667], ["Si", 0.5, 0.8333, 0.1667], ["Si", 0.5, 0.3333, 0.1667], ["Si", 0.6667, 0.6667, 0.1667], ["Si", 0.8333, 0.0, 0.1667], ["Si", 0.6667, 0.1667, 0.1667], ["Si", 0.8333, 0.5, 0.1667], ["Si", 0.0, 0.8333, 0.1667], ["Si", 0.0, 0.3333, 0.1667], ["C", 1.0, 0.5, 0.1804], ["C", 0.1667, 0.8333, 0.1804], ["C", 0.0, 0.0, 0.1804], ["C", 0.1667, 0.3333, 0.1804], ["C", 0.3333, 0.6667, 0.1804], ["C", 0.3333, 0.1667, 0.1804], ["C", 0.5, 0.5, 0.1804], ["C", 0.6667, 0.8333, 0.1804], ["C", 0.5, 1.0, 0.1804], ["C", 0.6667, 0.3333, 0.1804], ["C", 0.8333, 0.6667, 0.1804], ["C", 0.8333, 0.1667, 0.1804], ["Si", 1.0, 0.5, 0.2222], ["Si", 0.1667, 0.8333, 0.2222], ["Si", 0.0, 0.0, 0.2222], ["Si", 0.1667, 0.3333, 0.2222], ["Si", 0.3333, 0.6667, 0.2222], ["Si", 0.3333, 0.1667, 0.2222], ["Si", 0.5, 0.5, 0.2222], ["Si", 0.6667, 0.8333, 0.2222], ["Si", 0.5, 1.0, 0.2222], ["Si", 0.6667, 0.3333, 0.2222], ["Si", 0.8333, 0.6667, 0.2222], ["Si", 0.8333, 0.1667, 0.2222], ["C", 0.1667, 0.6667, 0.2361], ["C", 0.3333, 0.0, 0.2361], ["C", 0.1667, 0.1667, 0.2361], ["C", 0.3333, 0.5, 0.2361], ["C", 0.5, 0.8333, 0.2361], ["C", 0.5, 0.3333, 0.2361], ["C", 0.6667, 0.6667, 0.2361], ["C", 0.8333, 0.0, 0.2361], ["C", 0.6667, 0.1667, 0.2361], ["C", 0.8333, 0.5, 0.2361], ["C", 0.0, 0.8333, 0.2361], ["C", 0.0, 0.3333, 0.2361], ["H", 0.1667, 0.6667, 0.2597], ["H", 0.3333, 0.0, 0.2597], ["H", 0.1667, 0.1667, 0.2597], ["H", 0.3333, 0.5, 0.2597], ["H", 0.5, 0.8333, 0.2597], ["H", 0.5, 0.3333, 0.2597], ["H", 0.6667, 0.6667, 0.2597], ["H", 0.8333, 0.0, 0.2597], ["H", 0.6667, 0.1667, 0.2597], ["H", 0.8333, 0.5, 0.2597], ["H", 0.0, 0.8333, 0.2597], ["H", 0.0, 0.3333, 0.2597], ["N", 0.1637, 0.8725, 0.6441], ["O", 0.76, 0.7349, 0.716], ["O", 0.2935, 0.8131, 0.9108], ["N", 0.1661, 0.1783, 0.7776], ["O", 0.8299, 0.1557, 0.9638], ["O", 0.4577, 0.0652, 0.809], ["Si", 0.178, 0.0738, 0.7504], ["N", 0.806, 0.9966, 0.902], ["N", 0.2569, 0.6308, 0.8635], ["N", 0.0079, 0.9975, 0.9652], ["Si", 0.1466, 0.1597, 0.9508], ["N", 0.6266, 0.6007, 0.9082], ["Ti", 0.7783, 0.2179, 0.7286], ["O", 0.6411, 0.9599, 0.8099], ["N", 0.4511, 0.4024, 0.7982], ["Si", 0.8689, 0.7146, 0.788], ["Si", 0.2873, 0.524, 0.6659], ["O", 0.684, 0.896, 0.6429], ["Si", 0.9912, 0.8412, 0.9506], ["Ti", 0.9159, 0.0332, 0.7745], ["Ti", 0.0551, 0.8691, 0.8492], ["O", 0.9062, 0.4189, 0.7301], ["O", 0.2138, 0.5347, 0.9185], ["N", 0.6121, 0.4396, 0.693], ["O", 0.9352, 0.3081, 0.9067], ["O", 0.9847, 0.4807, 0.6397], ["N", 0.1744, 0.3671, 0.6429], ["N", 0.0017, 0.9839, 0.74], ["O", 0.7822, 0.244, 0.7981], ["Si", 0.2021, 0.8339, 0.7283], ["O", 0.008, 0.9945, 0.8666], ["O", 0.9989, 0.4851, 0.9631], ["O", 0.3535, 0.1702, 0.6389], ["N", 0.7626, 0.5464, 0.8016], ["O", 0.6118, 0.2138, 0.7375], ["O", 0.319, 0.8915, 0.7007], ["Ti", 0.6594, 0.516, 0.9397], ["Si", 0.6423, 0.8953, 0.8826], ["Si", 0.3951, 0.4786, 0.8263], ["O", 0.5141, 0.4611, 0.7408], ["O", 0.2977, 0.1709, 0.9637], ["O", 0.8691, 0.7146, 0.6402], ["Si", 0.686, 0.0421, 0.6571], ["O", 0.0038, 0.5061, 0.7843], ["Ti", 0.3538, 0.7724, 0.8394], ["N", 0.2434, 0.8934, 0.8567], ["O", 0.7651, 0.4103, 0.8925], ["O", 0.1445, 0.4851, 0.6867], ["Si", 0.1422, 0.1784, 0.8157], ["Ti", 0.523, 0.3372, 0.6583], ["O", 0.828, 0.1148, 0.751], ["Si", 0.6027, 0.441, 0.819], ["Ti", 0.6044, 0.7946, 0.795], ["Ti", 0.3803, 0.9703, 0.8888], ["O", 0.4412, 0.1727, 0.6872], ["O", 0.2554, 0.4743, 0.7622], ["Si", 0.7766, 0.2589, 0.8924], ["Si", 0.5394, 0.1579, 0.9387], ["O", 0.5436, 0.8218, 0.912], ["N", 0.8519, 0.6805, 0.8648], ["Si", 0.1996, 0.6488, 0.8966], ["Ti", 0.854, 0.4319, 0.8121], ["O", 0.9217, 0.6679, 0.7569], ["Si", 0.0024, 0.8718, 0.6527], ["Ti", 0.3104, 0.6605, 0.7776], ["Ti", 0.0586, 0.3934, 0.9374], ["Ti", 0.5085, 0.6814, 0.9415], ["Ti", 0.2706, 0.9508, 0.8015], ["N", 0.4153, 0.6416, 0.8135], ["O", 0.5065, 0.0214, 0.9625], ["O", 0.0343, 0.6209, 0.8979], ["O", 0.05, 0.7865, 0.7109], ["N", 0.1447, 0.3095, 0.9629], ["O", 0.3385, 0.6572, 0.642], ["O", 0.96, 0.917, 0.683], ["N", 0.548, 0.5134, 0.8472], ["O", 0.1065, 0.1455, 0.9158], ["O", 0.8328, 0.174, 0.6386], ["Si", 0.6752, 0.6424, 0.8716], ["O", 0.6408, 0.3193, 0.8304], ["O", 0.8425, 0.687, 0.9629], ["O", 0.9675, 0.1103, 0.8127], ["O", 0.9442, 0.4966, 0.8468], ["O", 0.7419, 0.1209, 0.6895], ["O", 0.4032, 0.116, 0.9157], ["O", 0.3035, 0.2163, 0.7312], ["O", 0.2278, 0.3405, 0.8314], ["O", 0.5242, 0.9332, 0.8648], ["O", 0.6616, 0.7861, 0.8609], ["O", 0.4948, 0.4757, 0.639], ["Ti", 0.7095, 0.009, 0.9373], ["O", 0.1658, 0.673, 0.7417], ["Si", 0.9918, 0.5615, 0.7521], ["Ti", 0.3356, 0.3653, 0.7645], ["N", 0.6273, 0.3198, 0.9575], ["O", 0.0152, 0.81, 0.8085], ["O", 0.4906, 0.7731, 0.7623], ["O", 0.1268, 0.8241, 0.963], ["N", 0.2422, 0.9578, 0.7562], ["Ti", 0.5808, 0.5813, 0.7091], ["Si", 0.9347, 0.8455, 0.7156], ["Si", 0.9694, 0.002, 0.9003], ["O", 0.3591, 0.6717, 0.9644], ["O", 0.669, 0.3385, 0.6384], ["O", 0.0067, 0.0081, 0.6352], ["N", 0.2627, 0.7738, 0.8012], ["N", 0.5208, 0.5247, 0.9626], ["N", 0.6588, 0.8389, 0.9625], ["Si", 0.8964, 0.5553, 0.8756], ["O", 0.4203, 0.56, 0.6878], ["N", 0.7913, 0.8222, 0.7828], ["Ti", 0.0102, 0.3549, 0.6615], ["O", 0.1921, 0.0635, 0.8258], ["Ti", 0.5074, 0.2879, 0.7212], ["Ti", 0.3496, 0.9937, 0.6662], ["Ti", 0.6476, 0.1347, 0.8242], ["N", 0.646, 0.1289, 0.9145], ["N", 0.519, 0.0154, 0.6444], ["O", 0.7569, 0.1924, 0.8595], ["O", 0.9747, 0.8621, 0.9161]]}, "structure_after_r2scan": {"lattice_angstrom": [[9.228, 5.328, 0.0], [-9.228, 5.328, 0.0], [0.0, 0.0, 45.323]], "sites_fractional": [["Si", 0.001, 0.5028, 0.604], ["Si", 0.1703, 0.841, 0.6061], ["Si", 0.0045, 0.0058, 0.6013], ["Si", 0.1734, 0.3403, 0.6052], ["Si", 0.3387, 0.6676, 0.6059], ["Si", 0.3376, 0.1682, 0.6036], ["Si", 0.5031, 0.4992, 0.604], ["Si", 0.6726, 0.845, 0.6067], ["Si", 0.5046, 0.0035, 0.6055], ["Si", 0.6709, 0.3365, 0.6026], ["Si", 0.8412, 0.6761, 0.6048], ["Si", 0.8379, 0.1715, 0.6024], ["C", 0.1709, 0.6709, 0.5928], ["C", 0.338, 0.0016, 0.5909], ["C", 0.1726, 0.1737, 0.5906], ["C", 0.3384, 0.5037, 0.5906], ["C", 0.5029, 0.8358, 0.5919], ["C", 0.5037, 0.3349, 0.5893], ["C", 0.6703, 0.6734, 0.5932], ["C", 0.8361, 0.0046, 0.5898], ["C", 0.67, 0.1689, 0.5901], ["C", 0.8367, 0.5061, 0.5908], ["C", 0.0053, 0.8378, 0.5891], ["C", 0.0047, 0.3374, 0.5905], ["Si", 0.1676, 0.6678, 0.5499], ["Si", 0.3341, 0.9996, 0.5492], ["Si", 0.1682, 0.1686, 0.5489], ["Si", 0.334, 0.5004, 0.5491], ["Si", 0.5003, 0.8334, 0.5497], ["Si", 0.5002, 0.3332, 0.5485], ["Si", 0.6672, 0.6684, 0.5499], ["Si", 0.8329, 0.0001, 0.5486], ["Si", 0.6664, 0.1663, 0.5487], ["Si", 0.834, 0.5015, 0.549], ["Si", 0.0012, 0.8335, 0.5485], ["Si", 0.001, 0.3337, 0.5489], ["C", 0.1667, 0.5, 0.5353], ["C", 0.3333, 0.8333, 0.5353], ["C", 0.1667, 1.0, 0.5353], ["C", 0.3333, 0.3333, 0.5353], ["C", 0.5, 0.6667, 0.5353], ["C", 0.5, 0.1667, 0.5353], ["C", 0.6667, 0.5, 0.5353], ["C", 0.8333, 0.8333, 0.5353], ["C", 0.6667, 1.0, 0.5353], ["C", 0.8333, 0.3333, 0.5353], ["C", 0.0, 0.6667, 0.5353], ["C", 0.0, 0.1667, 0.5353], ["Si", 0.1667, 0.5, 0.4935], ["Si", 0.3333, 0.8333, 0.4935], ["Si", 0.1667, 1.0, 0.4935], ["Si", 0.3333, 0.3333, 0.4935], ["Si", 0.5, 0.6667, 0.4935], ["Si", 0.5, 0.1667, 0.4935], ["Si", 0.6667, 0.5, 0.4935], ["Si", 0.8333, 0.8333, 0.4935], ["Si", 0.6667, 1.0, 0.4935], ["Si", 0.8333, 0.3333, 0.4935], ["Si", 0.0, 0.6667, 0.4935], ["Si", 0.0, 0.1667, 0.4935], ["C", 0.1667, 0.6667, 0.4796], ["C", 0.3333, 0.0, 0.4796], ["C", 0.1667, 0.1667, 0.4796], ["C", 0.3333, 0.5, 0.4796], ["C", 0.5, 0.8333, 0.4796], ["C", 0.5, 0.3333, 0.4796], ["C", 0.6667, 0.6667, 0.4796], ["C", 0.8333, 0.0, 0.4796], ["C", 0.6667, 0.1667, 0.4796], ["C", 0.8333, 0.5, 0.4796], ["C", 0.0, 0.8333, 0.4796], ["C", 0.0, 0.3333, 0.4796], ["Si", 0.1667, 0.6667, 0.438], ["Si", 0.3333, 0.0, 0.438], ["Si", 0.1667, 0.1667, 0.438], ["Si", 0.3333, 0.5, 0.438], ["Si", 0.5, 0.8333, 0.438], ["Si", 0.5, 0.3333, 0.438], ["Si", 0.6667, 0.6667, 0.438], ["Si", 0.8333, 0.0, 0.438], ["Si", 0.6667, 0.1667, 0.438], ["Si", 0.8333, 0.5, 0.438], ["Si", 0.0, 0.8333, 0.438], ["Si", 0.0, 0.3333, 0.438], ["C", 1.0, 0.5, 0.4242], ["C", 0.1667, 0.8333, 0.4242], ["C", 0.0, 0.0, 0.4242], ["C", 0.1667, 0.3333, 0.4242], ["C", 0.3333, 0.6667, 0.4242], ["C", 0.3333, 0.1667, 0.4242], ["C", 0.5, 0.5, 0.4242], ["C", 0.6667, 0.8333, 0.4242], ["C", 0.5, 1.0, 0.4242], ["C", 0.6667, 0.3333, 0.4242], ["C", 0.8333, 0.6667, 0.4242], ["C", 0.8333, 0.1667, 0.4242], ["Si", 1.0, 0.5, 0.3824], ["Si", 0.1667, 0.8333, 0.3824], ["Si", 0.0, 0.0, 0.3824], ["Si", 0.1667, 0.3333, 0.3824], ["Si", 0.3333, 0.6667, 0.3824], ["Si", 0.3333, 0.1667, 0.3824], ["Si", 0.5, 0.5, 0.3824], ["Si", 0.6667, 0.8333, 0.3824], ["Si", 0.5, 1.0, 0.3824], ["Si", 0.6667, 0.3333, 0.3824], ["Si", 0.8333, 0.6667, 0.3824], ["Si", 0.8333, 0.1667, 0.3824], ["C", 0.1667, 0.6667, 0.3685], ["C", 0.3333, 0.0, 0.3685], ["C", 0.1667, 0.1667, 0.3685], ["C", 0.3333, 0.5, 0.3685], ["C", 0.5, 0.8333, 0.3685], ["C", 0.5, 0.3333, 0.3685], ["C", 0.6667, 0.6667, 0.3685], ["C", 0.8333, 0.0, 0.3685], ["C", 0.6667, 0.1667, 0.3685], ["C", 0.8333, 0.5, 0.3685], ["C", 0.0, 0.8333, 0.3685], ["C", 0.0, 0.3333, 0.3685], ["H", 0.1667, 0.6667, 0.3449], ["H", 0.3333, 0.0, 0.3449], ["H", 0.1667, 0.1667, 0.3449], ["H", 0.3333, 0.5, 0.3449], ["H", 0.5, 0.8333, 0.3449], ["H", 0.5, 0.3333, 0.3449], ["H", 0.6667, 0.6667, 0.3449], ["H", 0.8333, 0.0, 0.3449], ["H", 0.6667, 0.1667, 0.3449], ["H", 0.8333, 0.5, 0.3449], ["H", 0.0, 0.8333, 0.3449], ["H", 0.0, 0.3333, 0.3449], ["Si", 0.9964, 0.493, 0.9991], ["Si", 0.1592, 0.8267, 0.9998], ["Si", 0.9949, 0.9947, 0.0029], ["Si", 0.1599, 0.3266, 0.0006], ["Si", 0.3335, 0.6634, 0.0005], ["Si", 0.3238, 0.1636, 1.0], ["Si", 0.4971, 0.4966, 0.0006], ["Si", 0.6626, 0.8301, 0.0008], ["Si", 0.4966, 0.9972, 0.9997], ["Si", 0.6539, 0.3218, 0.9963], ["Si", 0.8288, 0.6633, 0.0016], ["Si", 0.8292, 0.16, 0.0004], ["C", 0.1635, 0.6624, 0.0128], ["C", 0.3279, 0.9963, 0.0124], ["C", 0.1614, 0.1627, 0.0156], ["C", 0.3289, 0.4947, 0.014], ["C", 0.4966, 0.8324, 0.0144], ["C", 0.4942, 0.3277, 0.0133], ["C", 0.664, 0.6639, 0.0147], ["C", 0.8291, 0.9957, 0.015], ["C", 0.663, 0.1637, 0.0131], ["C", 0.8262, 0.4927, 0.0114], ["C", 0.9952, 0.8271, 0.0154], ["C", 0.9948, 0.3287, 0.0142], ["Si", 0.1662, 0.6659, 0.055], ["Si", 0.3323, 0.9993, 0.0549], ["Si", 0.1661, 0.1666, 0.0563], ["Si", 0.3324, 0.4986, 0.0555], ["Si", 0.4996, 0.8336, 0.0556], ["Si", 0.499, 0.3321, 0.055], ["Si", 0.6664, 0.6665, 0.0559], ["Si", 0.8323, 0.9993, 0.056], ["Si", 0.6661, 0.1668, 0.055], ["Si", 0.8313, 0.4977, 0.0546], ["Si", 0.9991, 0.832, 0.0563], ["Si", 0.9991, 0.3325, 0.0555], ["C", 0.1667, 0.5, 0.0693], ["C", 0.3333, 0.8333, 0.0693], ["C", 0.1667, 1.0, 0.0693], ["C", 0.3333, 0.3333, 0.0693], ["C", 0.5, 0.6667, 0.0693], ["C", 0.5, 0.1667, 0.0693], ["C", 0.6667, 0.5, 0.0693], ["C", 0.8333, 0.8333, 0.0693], ["C", 0.6667, 1.0, 0.0693], ["C", 0.8333, 0.3333, 0.0693], ["C", 0.0, 0.6667, 0.0693], ["C", 0.0, 0.1667, 0.0693], ["Si", 0.1667, 0.5, 0.1111], ["Si", 0.3333, 0.8333, 0.1111], ["Si", 0.1667, 1.0, 0.1111], ["Si", 0.3333, 0.3333, 0.1111], ["Si", 0.5, 0.6667, 0.1111], ["Si", 0.5, 0.1667, 0.1111], ["Si", 0.6667, 0.5, 0.1111], ["Si", 0.8333, 0.8333, 0.1111], ["Si", 0.6667, 1.0, 0.1111], ["Si", 0.8333, 0.3333, 0.1111], ["Si", 0.0, 0.6667, 0.1111], ["Si", 0.0, 0.1667, 0.1111], ["C", 0.1667, 0.6667, 0.125], ["C", 0.3333, 0.0, 0.125], ["C", 0.1667, 0.1667, 0.125], ["C", 0.3333, 0.5, 0.125], ["C", 0.5, 0.8333, 0.125], ["C", 0.5, 0.3333, 0.125], ["C", 0.6667, 0.6667, 0.125], ["C", 0.8333, 0.0, 0.125], ["C", 0.6667, 0.1667, 0.125], ["C", 0.8333, 0.5, 0.125], ["C", 0.0, 0.8333, 0.125], ["C", 0.0, 0.3333, 0.125], ["Si", 0.1667, 0.6667, 0.1667], ["Si", 0.3333, 0.0, 0.1667], ["Si", 0.1667, 0.1667, 0.1667], ["Si", 0.3333, 0.5, 0.1667], ["Si", 0.5, 0.8333, 0.1667], ["Si", 0.5, 0.3333, 0.1667], ["Si", 0.6667, 0.6667, 0.1667], ["Si", 0.8333, 0.0, 0.1667], ["Si", 0.6667, 0.1667, 0.1667], ["Si", 0.8333, 0.5, 0.1667], ["Si", 0.0, 0.8333, 0.1667], ["Si", 0.0, 0.3333, 0.1667], ["C", 1.0, 0.5, 0.1804], ["C", 0.1667, 0.8333, 0.1804], ["C", 0.0, 0.0, 0.1804], ["C", 0.1667, 0.3333, 0.1804], ["C", 0.3333, 0.6667, 0.1804], ["C", 0.3333, 0.1667, 0.1804], ["C", 0.5, 0.5, 0.1804], ["C", 0.6667, 0.8333, 0.1804], ["C", 0.5, 1.0, 0.1804], ["C", 0.6667, 0.3333, 0.1804], ["C", 0.8333, 0.6667, 0.1804], ["C", 0.8333, 0.1667, 0.1804], ["Si", 1.0, 0.5, 0.2222], ["Si", 0.1667, 0.8333, 0.2222], ["Si", 0.0, 0.0, 0.2222], ["Si", 0.1667, 0.3333, 0.2222], ["Si", 0.3333, 0.6667, 0.2222], ["Si", 0.3333, 0.1667, 0.2222], ["Si", 0.5, 0.5, 0.2222], ["Si", 0.6667, 0.8333, 0.2222], ["Si", 0.5, 1.0, 0.2222], ["Si", 0.6667, 0.3333, 0.2222], ["Si", 0.8333, 0.6667, 0.2222], ["Si", 0.8333, 0.1667, 0.2222], ["C", 0.1667, 0.6667, 0.2361], ["C", 0.3333, 0.0, 0.2361], ["C", 0.1667, 0.1667, 0.2361], ["C", 0.3333, 0.5, 0.2361], ["C", 0.5, 0.8333, 0.2361], ["C", 0.5, 0.3333, 0.2361], ["C", 0.6667, 0.6667, 0.2361], ["C", 0.8333, 0.0, 0.2361], ["C", 0.6667, 0.1667, 0.2361], ["C", 0.8333, 0.5, 0.2361], ["C", 0.0, 0.8333, 0.2361], ["C", 0.0, 0.3333, 0.2361], ["H", 0.1667, 0.6667, 0.2597], ["H", 0.3333, 0.0, 0.2597], ["H", 0.1667, 0.1667, 0.2597], ["H", 0.3333, 0.5, 0.2597], ["H", 0.5, 0.8333, 0.2597], ["H", 0.5, 0.3333, 0.2597], ["H", 0.6667, 0.6667, 0.2597], ["H", 0.8333, 0.0, 0.2597], ["H", 0.6667, 0.1667, 0.2597], ["H", 0.8333, 0.5, 0.2597], ["H", 0.0, 0.8333, 0.2597], ["H", 0.0, 0.3333, 0.2597], ["N", 0.1657, 0.8669, 0.6443], ["O", 0.7657, 0.7134, 0.7174], ["O", 0.2985, 0.7906, 0.9125], ["N", 0.173, 0.1492, 0.7787], ["O", 0.8258, 0.1421, 0.9643], ["O", 0.4556, 0.0203, 0.8129], ["Si", 0.1853, 0.0451, 0.7518], ["N", 0.8099, 0.9744, 0.9023], ["N", 0.2758, 0.6142, 0.8645], ["N", 0.0064, 0.9875, 0.9651], ["Si", 0.1456, 0.1491, 0.9506], ["N", 0.6354, 0.581, 0.9084], ["Ti", 0.7806, 0.1888, 0.7295], ["O", 0.6441, 0.922, 0.8105], ["N", 0.4591, 0.3739, 0.7986], ["Si", 0.8791, 0.6829, 0.7886], ["Si", 0.2963, 0.5207, 0.6656], ["O", 0.6853, 0.8895, 0.6427], ["Si", 0.9914, 0.8309, 0.9511], ["Ti", 0.9207, 0.0033, 0.7755], ["Ti", 0.06, 0.8436, 0.8498], ["O", 0.9159, 0.3895, 0.7291], ["O", 0.2251, 0.5164, 0.9192], ["N", 0.6147, 0.4264, 0.6932], ["O", 0.9364, 0.2812, 0.9081], ["O", 0.9858, 0.483, 0.6401], ["N", 0.176, 0.3652, 0.6436], ["N", 0.0092, 0.9561, 0.7416], ["O", 0.7845, 0.2059, 0.7992], ["Si", 0.206, 0.807, 0.7282], ["O", 0.0155, 0.9742, 0.8665], ["O", 0.0011, 0.4779, 0.9632], ["O", 0.351, 0.1649, 0.6395], ["N", 0.7713, 0.5154, 0.8028], ["O", 0.6193, 0.1991, 0.7385], ["O", 0.3224, 0.8743, 0.7004], ["Ti", 0.6584, 0.5026, 0.941], ["Si", 0.6496, 0.8699, 0.8828], ["Si", 0.4028, 0.4474, 0.8272], ["O", 0.516, 0.4405, 0.7413], ["O", 0.2969, 0.1638, 0.9639], ["O", 0.8695, 0.7074, 0.6404], ["Si", 0.6866, 0.0335, 0.6573], ["O", 0.0078, 0.471, 0.7836], ["Ti", 0.3743, 0.7452, 0.8391], ["N", 0.2403, 0.8653, 0.8599], ["O", 0.7716, 0.3844, 0.8912], ["O", 0.1541, 0.4917, 0.6861], ["Si", 0.1484, 0.1464, 0.8166], ["Ti", 0.5203, 0.3288, 0.6586], ["O", 0.8286, 0.0838, 0.7515], ["Si", 0.6101, 0.4096, 0.8195], ["Ti", 0.6114, 0.7596, 0.7951], ["Ti", 0.3848, 0.9468, 0.8899], ["O", 0.4437, 0.1602, 0.6871], ["O", 0.2529, 0.4398, 0.7647], ["Si", 0.7803, 0.2332, 0.8926], ["Si", 0.541, 0.1424, 0.9387], ["O", 0.5479, 0.8008, 0.9118], ["N", 0.8605, 0.6552, 0.8652], ["Si", 0.21, 0.6292, 0.8969], ["Ti", 0.8598, 0.3965, 0.8121], ["O", 0.9264, 0.6341, 0.7571], ["Si", 0.0043, 0.8629, 0.6531], ["Ti", 0.3162, 0.6288, 0.778], ["Ti", 0.06, 0.3846, 0.9376], ["Ti", 0.5015, 0.6678, 0.9426], ["Ti", 0.2705, 0.9119, 0.8016], ["N", 0.4227, 0.6104, 0.8141], ["O", 0.5058, 0.0097, 0.9632], ["O", 0.0406, 0.589, 0.898], ["O", 0.0531, 0.7604, 0.7114], ["N", 0.1393, 0.2967, 0.963], ["O", 0.3469, 0.656, 0.6422], ["O", 0.9681, 0.9012, 0.6846], ["N", 0.5562, 0.4831, 0.8478], ["O", 0.1108, 0.1296, 0.9155], ["O", 0.8327, 0.1719, 0.6397], ["Si", 0.6836, 0.6156, 0.8716], ["O", 0.6433, 0.2842, 0.8302], ["O", 0.8416, 0.6787, 0.9635], ["O", 0.9732, 0.0786, 0.8135], ["O", 0.9525, 0.4684, 0.8464], ["O", 0.7363, 0.0957, 0.6906], ["O", 0.4017, 0.0916, 0.9162], ["O", 0.3135, 0.1889, 0.7333], ["O", 0.2366, 0.3079, 0.8326], ["O", 0.5329, 0.9103, 0.8648], ["O", 0.6666, 0.758, 0.8613], ["O", 0.4929, 0.4703, 0.6395], ["Ti", 0.7161, 0.9944, 0.9377], ["O", 0.1728, 0.6462, 0.7415], ["Si", 0.9988, 0.5307, 0.7518], ["Ti", 0.3397, 0.3364, 0.7657], ["N", 0.6253, 0.3061, 0.9577], ["O", 0.0271, 0.7767, 0.8087], ["O", 0.4968, 0.7365, 0.7623], ["O", 0.1262, 0.8151, 0.9638], ["N", 0.247, 0.9263, 0.757], ["Ti", 0.5833, 0.5646, 0.7102], ["Si", 0.9403, 0.822, 0.7164], ["Si", 0.9754, 0.9851, 0.8999], ["O", 0.3558, 0.6635, 0.9652], ["O", 0.6685, 0.3342, 0.6387], ["O", 0.0038, 0.9994, 0.6367], ["N", 0.2673, 0.738, 0.8026], ["N", 0.5207, 0.5172, 0.9631], ["N", 0.6541, 0.827, 0.9631], ["Si", 0.9049, 0.5288, 0.8749], ["O", 0.4222, 0.548, 0.6888], ["N", 0.8022, 0.7925, 0.7842], ["Ti", 0.0155, 0.3627, 0.6624], ["O", 0.1982, 0.0309, 0.8258], ["Ti", 0.5146, 0.271, 0.7216], ["Ti", 0.3515, 0.9814, 0.6666], ["Ti", 0.6493, 0.0989, 0.8258], ["N", 0.6459, 0.1088, 0.9148], ["N", 0.52, 0.0088, 0.6446], ["O", 0.7647, 0.1636, 0.86], ["O", 0.9793, 0.8465, 0.9164]]}, "definitions": "The barrier for holes is the channel's valence edge less the insulator's, and that for electrons is the insulator's conduction edge less the channel's. By our own rule, the glass's valence edge passes over one filled level for every 20 anions, which in oxides usually puts it 0.2 to 0.7 eV under the highest, and with nitrogen can put it further. Its conduction edge passes over up to as many empty levels that are spread over fewer than ten atoms.", "run_times": ["r²SCAN and HSE06 on the channel's crystal (8 atoms): 8 s on 16 vCPUs (Intel Xeon).", "melt, quench and vibrations of the glass with PET-MAD, 6 runs (115 atoms): 1,496 to 3,101 s each on 4 vCPUs (AMD EPYC).", "r²SCAN relaxation of the glass in the DFT code, 6 runs (115 atoms): 349 to 1,073 s each on 16 vCPUs (Intel Xeon).", "levels of the glass in the DFT code, once with HSE06 and twice with dielectric-dependent PBE0, 6 runs (115 atoms): 582 to 804 s each on 16 vCPUs (Intel Xeon).", "melt and quench of the insulator on the channel with PET-MAD, 10 runs (288 atoms): 1,147 to 1,792 s each on 16 vCPUs (AMD EPYC).", "r²SCAN relaxation of the stack in the DFT code, 10 runs (384 atoms): 195 to 836 s each on 16 vCPUs (Intel Xeon)."]}